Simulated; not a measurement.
{"formula": "Cu2FeScO4", "space_group": "P-3m1", "property": "Bader charges", "method": {"name": "r²SCAN+U (U = 2.5 eV on Fe), with Bader's analysis of the density", "program": "our DFT code", "known_error": "In our tests on over 100 crystals, our DFT code's and VASP's mean charges of an element differed by 0.01 e in the median, and by about 0.3 e at most, in perchlorates, where our DFT code's match a calculation with all the electrons."}, "notes": ["Sites are numbered by element in the order of the structure's list, and are given only where an element's atoms differ by 0.05 e or more.", "A Bader charge is not an oxidation state: in a salt it's usually smaller, and in an alloy it also counts how the atoms share the space.", "Our own script averages the atoms' charges, and gives any maximum of the density on a bond between two like atoms of a non-metal or metalloid to those atoms.", "The remaining notes are on the crystal's structure and ground state.", "r²SCAN binds monovalent Cu in oxides too weakly against divalent Cu and the metal, by about 0.1 eV for each Cu atom in our test against measurement. So it makes Cu₂O unstable against CuO and Cu, though the real one is stable.", "In our tests on oxides, the gap in r²SCAN with a U missed measured ones by 0.5 eV on average, and was about as often too wide as too narrow.", "r²SCAN+U can choose the wrong magnetic order, or give one to a crystal that really has none."], "caution": "The crystal's structure or ground state is in some doubt; see the notes after the results.", "values": {"mean_charges_e": {"Cu": 0.6, "Fe": 1.91, "Sc": 2.08, "O": -1.3}, "charges_of_unlike_sites_e": {"O1": -1.26, "O2": -1.33}, "mean_basin_volumes_Å3": {"Cu": 15.5, "Fe": 8.0, "Sc": 8.1, "O": 12.4}}, "structure": {"cell": {"a": 3.137, "c": 11.36}, "sites": [["Cu", "2d", "1/3", "2/3", 0.2467], ["Fe", "1a", 0, 0, 0], ["Sc", "1b", 0, 0, 0.5], ["O", "2d", "1/3", "2/3", 0.0865], ["O", "2d", "1/3", "2/3", 0.4075]], "relaxed_in": "r²SCAN+U (U = 2.5 eV on Fe)", "starting_structure": "a calculated one from the Open Quantum Materials Database"}, "ground_state": {"method": "r²SCAN+U", "program": "our DFT code", "energy_above_hull_meV_per_atom": 26, "magnetic_order": "antiferromagnetic"}, "notes_on_the_results": {"notes": ["The remaining notes are on the crystal's structure and ground state.", "In its magnetic order, a distortion shifts atoms by up to 0.01 Å, which is averaged out in the structure that is given."]}, "run_times": {"this_property": ["Our DFT code, r²SCAN+U single point with Bader charges (32 atoms, 144 k-points, spin-polarised): 95 s on 16 vCPUs (AMD EPYC)."]}}